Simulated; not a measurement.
{"formula": "Co2Ni2Ir", "space_group": "C2/m", "property": "magnetic moments under pressure", "method": {"name": "r²SCAN, from cells of slightly less and more volume with the shape and atoms relaxed, at 0 K", "program": "dft", "known_error": "In our tests of r²SCAN on three strongly magnetic metals, the net moment's fall with pressure was within 12% of the measured one in two of them, but three times too small in YFe₂, and in 29 crystals whose d ln m/d ln V was 1 or more, another meta-GGA found no magnetic order in half, and typically differed by a factor of two in the rest."}, "notes": ["The values leave out spin–orbit coupling.", "The remaining notes are on the crystal's structure and ground state.", "r²SCAN puts the magnetic metals Cr, Fe and Co too low in energy beside many of their compounds, so one that has been made can seem unstable, most of all where that element is among its competing phases.", "The magnetic orders were compared without spin–orbit coupling, which is strong on Ir, and can change which is lowest.", "r²SCAN can give a metal moments that are too large, or that the real one lacks, and can choose the wrong order."], "values": {"log_moment_slope_with_log_volume": 0.66, "hydrostatic_bulk_modulus_GPa": 237}, "structure": {"cell": {"a": 7.942, "b": 3.629, "c": 5.6, "beta": 134.39}, "sites": [["Co", "4i", 0.4017, 0, 0.2078], ["Ni", "4i", 0.1983, 0, 0.6004], ["Ir", "2a", 0, 0, 0]], "relaxed_in": "r²SCAN", "starting_structure": "a calculated one from the Alexandria database"}, "ground_state": {"method": "r²SCAN", "program": "dft", "energy_above_hull_meV_per_atom": 37, "magnetic_order": "ferromagnetic"}, "notes_on_the_results": {"notes": ["With 2% less and more volume (steps of 0.02 in ln V), and the shape and atoms relaxed, in the same magnetic order, the pressure changes by +4.98 and −4.49 GPa, which is a bulk modulus of 237 GPa. Each 1% of volume changes a by 0.33%, b by 0.36% and c by 0.33%, and the angles too.", "The integral of the spin density's size, which is 1.43 μB per atom, changes by −1.31% when squeezed and by +1.34% when stretched, so d ln m/d ln V is 0.66. The net moment changes by −0.073 and +0.077 μB per formula unit."]}, "run_times": {"this_property": ["r²SCAN relaxation in a fixed cell, 9 runs (5 atoms, 1,620 k-points, spin-polarised): from 14 s (3 steps) to 56 s (4 steps) on 16 vCPUs, summing to 5.2 min."]}}